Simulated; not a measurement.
{"formula": "Ba3Ag2Sn3", "space_group": "Cmcm", "property": "electric field gradients and quadrupole couplings", "method": {"name": "r²SCAN", "program": "dft", "known_error": "In our tests on 74 crystals, 83 quadrupole couplings of various elements lay typically 10% from the measured ones, and within 25% four times in five, though small ones can be far off."}, "notes": ["The gradients are for atoms at rest. Vzz is the tensor's principal value of largest size. A coupling is the size of eQVzz/h, for the isotope's tabulated quadrupole moment Q (Stone, IAEA, INDC(NDS)-0833, 2021). A site's number counts its element's sites in the structure's order.", "Spin–orbit coupling is left out, which can move the gradients at and beside Sn. In our tests it moved some heavy elements' by next to nothing, and Bi's in Bi₂Se₃ by over half."], "caution": "Some of these results are doubtful; see the notes after them.", "values": {"sites": {"Ba1": {"Vzz_1e21_V_per_m2": 2.98, "asymmetry": 0.32, "Vzz_axis": "along a", "isotope": "137Ba", "quadrupole_coupling_size_MHz": 17.0, "highest_NQR_line_MHz": 8.65}, "Ba2": {"Vzz_1e21_V_per_m2": 5.04, "asymmetry": 0.31, "Vzz_axis": "at 24° to its shortest bond (to Sn)", "isotope": "137Ba", "quadrupole_coupling_size_MHz": 28.7, "highest_NQR_line_MHz": 14.6}, "Ag": {"Vzz_1e21_V_per_m2": 15.1, "asymmetry": 0.26}, "Sn1": {"Vzz_1e21_V_per_m2": 6.15, "asymmetry": 0.53}, "Sn2": {"Vzz_1e21_V_per_m2": -3.43, "asymmetry": 0.73}}}, "structure": {"cell": {"a": 4.938, "b": 12.511, "c": 17.63}, "sites": [["Ba", "4c", 0, 0.0819, 0.25], ["Ba", "8f", 0, 0.3654, 0.1002], ["Ag", "8f", 0, 0.3412, 0.615], ["Sn", "4c", 0, 0.7883, 0.25], ["Sn", "8f", 0, 0.0904, 0.0475]], "relaxed_in": "r²SCAN", "starting_structure": "a guess, made by putting other elements into a known structure and scaling its cell"}, "ground_state": {"method": "r²SCAN", "program": "dft", "energy_above_hull_meV_per_atom": 52, "magnetic_order": "none"}, "notes_on_the_results": {"notes": ["At Ag, Sn1 and Sn2, a coarser mesh of k-points may change the gradient by up to a quarter, or by 0.04 × 10²¹ V/m² where it is small.", "The remaining notes are on the crystal's structure and ground state.", "The crystal's relaxation moved far from the starting structure."]}, "run_times": {"this_property": ["r²SCAN single point with electric field gradients, 2 runs (16 atoms): 22 s (450 k-points) and 29 s (160 k-points) on 16 vCPUs."]}}